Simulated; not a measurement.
{"formula": "Tb2S3", "space_group": "Pnma", "property": "point defect", "of": {"defect": "Hf on Tb's site", "site": ["Tb", "4c", 0.01, 0.25, 0.1866]}, "method": {"name": "HSE06 supercell at one k-point, with the atoms held where r²SCAN left them after a search in PBEsol, and corrected for its size", "program": "VASP 6.6.1, with our DFT code for the band gap and the permittivities, and pydefect 0.10.1 for the correction"}, "notes": ["Charges from +1 to −1 were calculated, in a supercell of 60 atoms whose images lie 10.5 Å apart. There, at one mean-value k-point, away from Γ, VASP relaxed eleven defect structures with PBEsol, and then, with r²SCAN, the best at each charge that the defect held. A relaxation stops, often at its first step in the second functional, once it is predicted to gain under 4 meV more in the first or 8 meV in the second, and that gain is counted. One that runs out of steps may have up to 50 meV left. The size correction (after Kumagai and Oba) uses a static permittivity of 16.9 to 18.4 by axis. Of two sites it is on the one that is lowest at a charge of +1, by 0.35 eV in PBEsol. Its other charges were started only there, and on another site its levels may differ.", "Only the nearest neighbours are listed, so longer bonds may be left out.", "A shallow level's depth isn't the hybrid's own, since the model takes its mass and permittivity from the study in r²SCAN.", "The remaining notes are on the crystal's structure and ground state.", "Tb is calculated as trivalent, with its 4f electrons held in the core, so their moment and levels are left out. Its PAW file is pslibrary's, regenerated with an added f projector that was set by agreement with VASP."], "caution": "Some of these results are doubtful; see the notes after them.", "structure": {"cell": {"a": 10.676, "b": 3.886, "c": 10.503}, "sites": [["Tb", "4c", 0.01, 0.25, 0.1866], ["Tb", "4c", 0.1919, 0.25, 0.504], ["S", "4c", 0.1193, 0.25, 0.9444], ["S", "4c", 0.2724, 0.25, 0.1961], ["S", "4c", 0.454, 0.25, 0.8731]], "relaxed_in": "r²SCAN", "starting_structure": "a calculated one from the Materials Project"}, "values": {"host_band_gap_eV": 1.32, "stable_charges": [1, 0], "transition_levels": [{"charges": "+1/0", "above_valence_band_eV": 1.3, "below_conduction_band_eV": 0.02, "kind": "shallow donor"}]}, "ground_state": {"method": "r²SCAN", "program": "our DFT code", "energy_above_hull_meV_per_atom": 0, "magnetic_order_without_4f_moments": "none"}, "notes_on_the_results": {"notes": ["VASP then ran HSE06 on two of the defect's structures and on the perfect cell, with the atoms held. Those are the states that were stable in r²SCAN or might become so, with any other spin that lay lowest in PBEsol but that neither of the two could hold, and the hybrid hasn't tested any other charge. The valence-band top is the perfect cell's highest level, moved by r²SCAN's step from its k-point to the true top, and the gap of 1.3 eV is HSE06's by our DFT code. The 4f electrons of Tb are held in the core, so any band edge, level or trapping that they would bring is left out.", "As the Fermi level rises through the gap, the defect's charge goes from +1 to 0. (+1/0) is shallow: no deeper state of its electron was found, and a hydrogen-like model with a calculated band mass of 0.45 free-electron masses binds it by roughly 0.02 eV. No negative state was found to be stable in the gap.", "Counting from the valence-band top, the study from r²SCAN's energies, in the same gap, has (+1/0) shallow, about 0.02 eV from the conduction-band bottom by a hydrogen-like model.", "At a charge of +1, it has 7 S at 2.60 to 2.72 Å, where Tb had 7 S at 2.75 to 2.82 Å.", "In HSE06 some of the charge is in a band at a charge of 0, so that state is left out.", "Where Hf has a partly filled d or f shell, its levels are less sure, since its structures and spins come from semilocal functionals, and a hybrid too can misplace such a shell. At a charge of −1 the extra electrons spread widely from each of the search's usual starting structures that settled in PBEsol, whose conduction band lies too low. So four distorted starting structures were relaxed again at a k-point where that band lies 0.85 eV higher. None gave a settled structure with those electrons localised in the gap. A DX centre isn't ruled out.", "These further numbers aren't settled. A state at a charge of 0 isn't counted, since some of the charge is in a band. If it is counted, then by HSE06's own states, at +1 and 0, (+1/0) lies 0.23 eV inside the conduction band. The energy of so spread an electron depends on the cell. At its one k-point, the perfect crystal's lowest empty level lies 0.44 eV above the conduction-band bottom, and the electron gains up to 0.10 eV by exchange with itself.", "The remaining notes are on the crystal's structure and ground state.", "At its size, the gap in r²SCAN is typically 20 to 40% too narrow, by our tests, and can be under half the real one."], "on_the_method": {"known_error": "Twenty donors' levels were 0.13 eV from measured ones on average, but the eight deeper than 0.1 eV were 0.3 off and the worst 1.2."}}, "run_times": {"this_property": ["Our DFT code, r²SCAN single point (20 atoms, 24 k-points): 10 s on 4 vCPUs (AMD EPYC).", "Our DFT code, HSE06 single point (20 atoms, 32 k-points): 84 s on 32 vCPUs (AMD EPYC).", "Our DFT code, r²SCAN single point with band energies (20 atoms, 48 k-points, bands at 4 k-points): 20 s on 4 vCPUs (AMD EPYC).", "Our DFT code, r²SCAN DFPT Γ-point phonons, permittivity and Born charges with their ground state (20 atoms, 72 k-points, 432-point k-mesh for the field's response in a reduced basis): 13 min on 16 vCPUs (AMD EPYC).", "pydefect, finite-size charge corrections, 11 runs: 3 s each on 4 vCPUs (AMD EPYC), summing to 33 s.", "Its runs, timed or not, include those on the perfect crystal, and the semilocal search for the defect's structures."]}}